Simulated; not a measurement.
{"formula": "GaAlAs2", "space_group": "P-4m2", "property": "second-order optical susceptibility", "method": {"name": "r²SCAN perturbation theory to third order, for the electrons at low frequency with the ions held", "program": "The DFT code, with our own scripts for the figures over directions", "known_error": "In our tests on CdTe, ZnGeP₂, GaAs and ZnO, whose gaps in r²SCAN are under 1.5 eV, the largest entries were 1.2, 1.2, 1.35 and 3.2 times those measured with infrared light (ZnO's by Zu et al., arXiv:2304.14532), and a smaller entry was far rougher."}, "notes": ["The response has local fields but no excitons, and keeps r²SCAN's own gap, which is about 1.5 eV on its k-mesh, though a mesh can miss the band edges.", "d is half of χ⁽²⁾, in Voigt's notation with x, y and z along a, b and c. Symmetry, and Kleinman's at low frequency, gives the entries that aren't listed, and all change sign in the inverted crystal.", "A powder's d is Kurtz and Perry's root mean square over orientations, which ignores phase matching. The largest d is a size, without its sign.", "A direction in square brackets is a lattice vector's.", "The remaining notes are on the crystal's structure and ground state.", "The gap in r²SCAN is typically 20 to 30% too narrow, by our tests."], "values": {"powder_d_pm_per_V": 47.7, "largest_d_with_pump_and_harmonic_polarised_alike_pm_per_V": 65.1, "light_polarised_for_that_d": "along [201]", "d_pm_per_V": {"d31": -56.4}, "refractive_indices_for_light_polarised": {"across c": 3.12, "along c": 3.118}, "miller_ratio_pm_per_V": 0.072}, "structure": {"cell": {"a": 4.013, "c": 5.668}, "sites": [["Ga", "1a", 0, 0, 0], ["Al", "1c", 0.5, 0.5, 0.5], ["As", "2g", 0, 0.5, 0.2507]], "relaxed_in": "r²SCAN", "starting_structure": "a calculated one from the Open Quantum Materials Database"}, "ground_state": {"method": "r²SCAN", "program": "dft", "energy_above_hull_meV_per_atom": 4, "magnetic_order": "none"}, "notes_on_the_results": {"notes": ["Miller's ratio is the powder's d over the cube of the mean linear susceptibility. The run bounds its own numerical error at 0.12 pm/V in an entry of d."]}, "run_times": {"this_property": ["r²SCAN DFPT Raman tensors and χ⁽²⁾ with their ground state (4 atoms, 144 k-points, 1,152-point k-mesh for the density and further k-points of its own for the field's response): 1.8 min on 16 vCPUs (AMD EPYC)."]}}